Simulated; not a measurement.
{"formula": "TmPO4", "space_group": "I4_1/amd", "property": "the optical frequencies, with the atoms that move in each", "method": {"name": "lattice dynamics at Γ, starting from the crystal as relaxed in r²SCAN+D3", "program": "our DFT code", "run_in": "r²SCAN+D3", "as_run": ["Our DFT code calculated the vibrations at Γ by perturbation theory in r²SCAN+D3, for the relaxed crystal."], "in_general": "The harmonic frequencies at the zone centre of the primitive cell are calculated in the ground state's own method and magnetic order, for a metal or an insulator. They leave out the longitudinal shift, anharmonicity and the rest of the zone, so they can't show that a crystal is stable. Against 15 or more crystals' measurements, r²SCAN's and HSE06's highest frequency was typically 2 or 3% off, more if soft. Our DFT code gives the force constants, or VASP the forces on displaced atoms, from which our own scripts take them. The scripts impose the crystal's symmetry and the acoustic sum rule, and find the modes.", "caveats": ["Our PAW files hold the 4f electrons of Tm in the core, as those of a trivalent ion, so its 4f moments and levels are left out unless a method treats that shell by name."]}, "notes": ["Our DFT code calculated the vibrations at Γ by perturbation theory in r²SCAN+D3, for the relaxed crystal."], "structure": {"origin_choice": 2, "cell": {"a": 6.78, "c": 5.938}, "sites": [["Tm", "4a", 0, 0.75, 0.125], ["P", "4b", 0, 0.25, 0.375], ["O", "16h", 0, 0.0731, 0.2129]], "relaxed_in": "r²SCAN+D3", "starting_structure": "a measured one from the Crystallography Open Database"}, "values": {"lowest_optical_vibration_at_Γ_in_cm⁻¹": 116, "highest_vibration_at_Γ_without_the_longitudinal_shift_in_cm⁻¹": 1076}, "notes_on_the_results": {"notes": ["Optical vibrations at Γ in cm⁻¹, each with the element that has the largest share of its kinetic energy: 116 (100% O), 136 (×2, 79% Tm), 144 (95% Tm), 187 (×2, 78% O), 208 (×2, 49% O), 242 (100% O), 269 (55% O), 309 (×2, 71% O), 319 (66% O), 326 (100% O), 347 (×2, 96% O), 421 (100% O), 487 (100% O), 513 (×2, 71% O), 564 (100% O), 578 (×2, 78% O), 636 (65% O), 661 (70% O), 997 (100% O), 1001 (×2, 59% O), 1013 (100% O), 1034 (×2, 60% O), 1073 (56% O), 1076 (61% O). In a polar crystal these are the transverse frequencies.", "Each element's frequency in cm⁻¹, if one of its atoms moved in every primitive cell, all in step, with the other atoms held, as a root mean square over sites and directions: Tm 156, P 741 and O 605. The root mean square of all the frequencies at Γ, with the three acoustic ones as zero, is 583 cm⁻¹."]}, "run_times": {"this_calculation": ["Our DFT code, r²SCAN+D3 DFPT Γ-point phonons with their ground state (12 atoms, 4×4×4 k-mesh): 56 s on 16 vCPUs (AMD EPYC)."]}}